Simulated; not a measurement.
{"formula": "CsBe2UF8", "space_group": "R32", "property": "effective masses", "method": {"name": "r²SCAN+U without spin–orbit coupling or phonons, as the bare bands' conductivity masses, averaged over each edge's carriers at 300 K", "program": "The DFT code and BoltzTraP2 26.3.1"}, "notes": ["A carrier's mass is the harmonic mean over directions.", "The distance to the next band is the least at one k-point, among the states within 0.1 eV of the edge.", "A density-of-states mass is that of one band with both spins which would hold as many carriers.", "The moments are held in their order, which a real crystal may have lost at 300 K. Another order, even of nearly the same energy, can halve or double a heavy mass.", "Values are capped at 50 mₑ. A heavier mass is only rough, and the interpolation's noise can make it far too light.", "These masses can depend strongly on the U, and with the same U two codes differed by a quarter in one of our tests. Real carriers in such a crystal may hop as small polarons, which are left out.", "In reality an actinide's 5f bands are much changed by spin–orbit coupling and by correlation, which are left out, so the figures for any edge that is made of them are only a rough guide.", "Coordinates of k are in the reciprocal axes of the conventional cell.", "The remaining notes are on the crystal's structure and ground state.", "The ground state's moments on uranium are the spins alone, without the orbital moments that spin–orbit coupling brings. The real moments on uranium, and their order, may be quite different, or they may vanish.", "In our tests on UO₂, CeO₂ and CeF₃, the gap in r²SCAN+U was about 1 to 3 eV too narrow (against the measured gaps in Chen and Kaltsoyannis, J. Phys. Chem. C 126, 11426, 2022; Lukens et al., Chemical Science, 2023; and Itoh et al., Journal of Luminescence, 2009).", "With spin–orbit coupling a gap in r²SCAN+U is usually too narrow, so it needn't be nearer the real one than the gap without.", "r²SCAN+U can choose the wrong magnetic order, or give one to a crystal that really has none."], "caution": "Some of these results are doubtful; see the notes after them.", "structure": {"cell": {"a": 5.149, "c": 26.225}, "sites": [["Cs", "3a", 0, 0, 0], ["Be", "6c", 0, 0, 0.2444], ["U", "3b", 0, 0, 0.5], ["F", "6c", 0, 0, 0.3008], ["F", "18f", 0.0005, 0.2819, 0.2209]], "relaxed_in": "r²SCAN+U (U = 1 eV on uranium)", "starting_structure": "a calculated one from the Alexandria database"}, "values": {"electron_mass_mₑ": 2.8, "electron_masses_by_direction_mₑ": {"in the ab plane": 2.6, "along c": 3.4}, "electron_density_of_states_mass_mₑ": 1.1, "effective_density_of_conduction_states_at_300_K_per_cm3": 2.8e+19, "conduction_bottom_at": "Γ", "distance_to_the_next_conduction_band_of_its_spin_eV": 0.69, "distance_to_the_conduction_bottom_of_the_other_spin_eV": 0.13, "hole_mass_mₑ": "over 50", "hole_masses_by_direction_mₑ": {"in the ab plane": "over 50", "along c": "over 50"}, "hole_density_of_states_mass_mₑ": 47, "effective_density_of_valence_states_at_300_K_per_cm3": 8.2e+21, "valence_top_at": "zone-boundary point k = (0, 0, 1.5)", "distance_to_the_next_valence_band_of_its_spin_eV": 0.0, "distance_to_the_valence_top_of_the_other_spin_eV": "over 3"}, "ground_state": {"method": "r²SCAN+U", "program": "dft", "energy_above_hull_meV_per_atom": 73, "magnetic_order": "ferromagnetic", "kind_of_order_is_decided_in_this_method": false}, "notes_on_the_results": {"notes": ["Holes, whose edge lies at the zone-boundary point k = (0, 0, 1.5): 1500 mₑ in the ab plane and over 100000 along c, with a harmonic mean of 2200. Their density-of-states mass, that of one band with both spins which would hold as many carriers as all their valleys do, is 47.5 mₑ. Two bands of one spin meet at the edge, to within 5 meV. The other spin's edge lies about 4.54 eV lower.", "HSE06 puts the valence top near k = (0.15, 0.15, 1.5), so the holes' masses may differ from these.", "The remaining notes are on the crystal's structure and ground state.", "The magnetic order is undecided, since the lowest states are too close to rank with confidence.", "The gap depends on the order: in r²SCAN+U and on the same k-points, another state, with opposed spins and no net moment, has a gap that is 0.07 eV wider."], "on_the_method": {"known_error": "We have no test on magnets or on bands as narrow as its holes', whose masses depend strongly on the functional and the U, and whose real carriers often hop as small polarons."}}, "run_times": {"this_property": ["r²SCAN+U single point with band energies, 5 runs (12 atoms, 256 k-points, spin-polarised): from 22 s (bands at 35 k-points) to 81 s (bands at 320 k-points) on 16 vCPUs (Intel Xeon), summing to 4.0 min.", "r²SCAN+U single point with band energies (12 atoms, 256 k-points, bands at 1 k-point, spin-polarised): 68 s on 4 vCPUs (Intel Xeon).", "BoltzTraP2, band interpolation and Boltzmann transport (12 atoms, 8 bands, 134 irreducible k-points): 6 s on 4 vCPUs (Intel Xeon).", "Together these used 69 vCPU-minutes."]}}